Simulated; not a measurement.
{"formula": "GeSb2Te4", "space_group": "Pbam", "property": "band gap", "method": {"name": "HSE06, without phonons or spin–orbit coupling, but for the values that name the coupling", "program": "dft"}, "notes": ["HSE06's band edges were sought on its k-mesh, at points where the ground state's bands lie at or near their edges, and where its own levels pointed to a narrower gap. So a place that symmetry doesn't fix is usually taken from those bands, and is only rough.", "The change that spin–orbit coupling makes to the gap is from HSE06 made self-consistent with it.", "Coordinates of k are in the reciprocal axes of the conventional cell."], "caution": "The crystal's structure or ground state is in some doubt; see the notes after the results.", "structure": {"cell": {"a": 8.022, "b": 14.026, "c": 4.152}, "sites": [["Ge", "2a", 0, 0, 0], ["Sb", "4h", 0.1686, 0.3593, 0.5], ["Te", "4g", 0.1021, 0.8003, 0], ["Te", "4h", 0.2444, 0.0512, 0.5]], "relaxed_in": "r²SCAN+rVV10", "starting_structure": "a calculated one from the Alexandria database"}, "values": {"band_gap_eV": 0.35, "gap_type": "indirect", "valence_top_at": "near k = (0.5, 0.5, 0.15)", "conduction_bottom_at": "near k = (0, 0, 0.4)", "least_direct_gap_eV": 0.54, "least_direct_gap_at": "near k = (0, 0, 0.38)", "band_gap_with_spin_orbit_eV": 0.38, "least_direct_gap_with_spin_orbit_eV": 0.56}, "ground_state": {"method": "r²SCAN+rVV10", "program": "dft", "energy_above_hull_meV_per_atom": 83, "band_gap_eV": 0.14, "band_gap_with_spin_orbit_eV": 0.17, "magnetic_order": "none"}, "notes_on_the_results": {"notes": ["The coupling changes the ground state's gap, and its direct gaps on average, by so little that the bands are taken not to be inverted by it.", "The remaining notes are on the crystal's structure and ground state.", "Another structure of this formula, one from Alexandria in space group R-3m, whose strongest bonds, judged by their lengths, form layers, lies 75 meV per atom below the crystal."], "on_the_method": {"known_error": "In our tests on 27 semiconductors to which it gave under 1 eV, HSE06 missed the measured gap by 0.2 eV on average."}}, "run_times": {"this_property": ["HSE06 single point with band energies, 3 runs (14 atoms, 32 k-points): from 40 s (bands at 9 k-points) to 46 s (bands at 8 k-points) on 32 vCPUs (AMD EPYC), summing to 2.2 min.", "HSE06 single point with band energies, 6 runs (14 atoms): from 30 s (8 k-points, bands at 5 k-points) to 53 s (20 k-points, bands at 9 k-points) on 16 vCPUs (AMD EPYC), summing to 4.3 min.", "HSE06+SOC single point with band energies, 3 runs (14 atoms, 20 k-points): from 6.2 min (bands at 3 k-points) to 10 min (bands at 9 k-points) on 16 vCPUs (AMD EPYC), summing to 25 min.", "Together these used 9.0 vCPU-hours."]}}